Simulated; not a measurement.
{"formula": "Ra3Am2MoO9", "space_group": "P-3m1", "property": "band gap", "method": {"name": "HSE06, without phonons or spin–orbit coupling", "program": "our DFT code", "known_error": "We have no test on such magnets, and in our tests on four magnetic dioxides of actinides HSE06 missed the measured gap by 0.3 eV on average."}, "notes": ["The least direct gap is taken within one spin.", "With americium this gap may depend on the code: in our one test, of its diiodide, VASP's was 0.4 eV narrower than our DFT code's.", "HSE06 with spin–orbit coupling isn't set up here for magnets.", "Spin–orbit coupling, which is left out, splits a partly filled f shell, and may change this gap markedly.", "The remaining notes are on the crystal's structure and ground state.", "Nearly all the compounds of Am and Ra from which the hull is built are copies of like elements' compounds, so a missing competing phase is likelier than usual.", "A partly filled 5f shell has several states in r²SCAN, and a calculation can end in one that is up to 0.1 eV per atom above the lowest, with another gap and another ranking of the magnetic orders. In our tests against measurement, r²SCAN bound trivalent americium too weakly, by about 0.8 eV for each Am atom, and tetravalent by 0.4. So it can make americium divalent where it really isn't.", "The ground state's moments on americium are the spins alone, without the orbital moments that spin–orbit coupling brings. In trivalent americium, the usual kind, the orbital moment cancels the spin, so americium may really have no moment.", "r²SCAN puts the filled 5f levels of americium too high and the empty ones too low, which can close a gap, and then makes its magnetic order unreliable.", "Without a U, r²SCAN can turn an insulating oxide or halide with moments into a metal.", "r²SCAN can give a metal moments that are too large, or that the real one lacks, and can choose the wrong order."], "caution": "Some of these results are doubtful; see the notes after them.", "structure": {"cell": {"a": 6.133, "c": 7.604}, "sites": [["Ra", "1a", 0, 0, 0], ["Ra", "2d", "1/3", "2/3", 0.3326], ["Am", "2d", "1/3", "2/3", 0.8256], ["Mo", "1b", 0, 0, 0.5], ["O", "3e", 0.5, 0, 0], ["O", "6i", 0.1514, 0.8486, 0.6465]], "relaxed_in": "r²SCAN", "starting_structure": "a guess, made by putting other elements into another crystal's structure, with its cell estimated from like compounds, by learned potentials and a fit to DFT's volumes"}, "values": {"band_gap_eV": 0.51, "gap_type": "indirect", "valence_top_at": "Γ", "conduction_bottom_at": "L", "least_direct_gap_eV": 0.56, "least_direct_gap_at": "Γ", "band_gap_with_spin_orbit_eV": null}, "ground_state": {"method": "r²SCAN", "program": "our DFT code", "energy_above_hull_meV_per_atom": 14, "band_gap_eV": 0.0, "band_gap_with_spin_orbit_eV": 0.0, "magnetic_order": "ferromagnetic"}, "notes_on_the_results": {"notes": ["Both edges belong to the majority spin.", "HSE06's state is the lower of two that were found with the d or f orbitals filled differently, by 60 meV per atom.", "HSE06 can hold up moments and open a false gap in a compound of a 4d or 5d metal that is really a metal, as many ruthenates and molybdates are.", "The structure was relaxed as a metal's, since r²SCAN leaves it no gap.", "The remaining notes are on the crystal's structure and ground state.", "Spin–orbit coupling takes the ground state's density of states at the Fermi level from 0.31 to 0.49 per eV per atom."]}, "run_times": {"this_property": ["Our DFT code, HSE06 single point with band energies, 3 runs (15 atoms, 36 k-points, spin-polarised): from 6.8 min to 10 min (both of those: bands at 9 k-points) on 32 vCPUs (Intel Xeon), summing to 24 min.", "Our DFT code, PBEsol+U single point, 7 runs (15 atoms, 18 k-points, spin-polarised): 8 s to 1.8 min each on 4 vCPUs (AMD EPYC), summing to 6.1 min.", "Our DFT code, PBEsol+U search for the lowest filling of the orbitals (15 atoms, 18 k-points, spin-polarised, light settings): 2.7 min on 4 vCPUs (AMD EPYC).", "Together these used 14 vCPU-hours."]}}